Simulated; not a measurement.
{"formula": "RbTl5Br6", "space_group": "C2/m", "property": "band gap under pressure", "method": {"name": "r²SCAN+rVV10, from cells of slightly less and more volume with the shape and atoms relaxed, at 0 K", "program": "dft", "known_error": "In our tests of r²SCAN on nine mostly stiff crystals without moments, the gap's dE/d ln V was on average 1.0 eV from the measured one and its dE/dP 7 meV per GPa, though a soft crystal's error per GPa can be many times that."}, "notes": ["The slopes leave out spin–orbit coupling, which can change them.", "The remaining notes are on the crystal's structure and ground state.", "Without spin–orbit coupling, the gap in r²SCAN+rVV10 of a halide of Tl or Pb is typically about 10% too narrow.", "With spin–orbit coupling a gap in r²SCAN+rVV10 is usually too narrow, so it needn't be nearer the real one than the gap without."], "values": {"gap_slope_with_pressure_meV_per_GPa": -152, "gap_slope_with_log_volume_eV": 3.18, "least_direct_gap_slope_with_log_volume_eV": 3.13, "hydrostatic_bulk_modulus_GPa": 20.9}, "structure": {"cell": {"a": 8.134, "b": 14.083, "c": 8.135, "beta": 109.46}, "sites": [["Rb", "2a", 0, 0, 0], ["Tl", "2d", 0, 0.5, 0.5], ["Tl", "4g", 0, 0.3326, 0], ["Tl", "4h", 0, 0.165, 0.5], ["Br", "4i", 0.2558, 0, 0.7509], ["Br", "8j", 0.2462, 0.331, 0.7466]], "relaxed_in": "r²SCAN+rVV10", "starting_structure": "a calculated one from the Alexandria database"}, "ground_state": {"method": "r²SCAN+rVV10", "program": "dft", "energy_above_hull_meV_per_atom": 30, "band_gap_eV": 2.8, "band_gap_with_spin_orbit_eV": 2.54, "magnetic_order": "none"}, "notes_on_the_results": {"notes": ["With 2% less and more volume (steps of 0.02 in ln V), and the shape and atoms relaxed, the pressure changes by +0.44 and −0.40 GPa, which is a bulk modulus of 20.9 GPa. Each 1% of volume changes a by 0.34%, b by 0.34% and c by 0.33%, and the angles too.", "The r²SCAN+rVV10 gap changes by −65 meV when squeezed and by +62 meV when stretched, so dE/d ln V is 3.18 eV and dE/dP is −152.0 meV per GPa.", "The least direct gap changes by −64 meV when squeezed and by +61 meV when stretched, so its dE/d ln V is 3.13 eV and its dE/dP is −150.1 meV per GPa."]}, "run_times": {"this_property": ["r²SCAN+rVV10 relaxation in a fixed cell, 7 runs (12 atoms, 100 k-points): from 7 s (1 step) to 15 s (2 steps) on 16 vCPUs, summing to 72 s.", "r²SCAN+rVV10 single point with band energies, 3 runs (12 atoms, 3×3×3 k-mesh): from 5 s (bands at 30 k-points) to 9 s (bands at 50 k-points) on 16 vCPUs (Intel Xeon), summing to 21 s.", "Together these used 25 vCPU-minutes."]}}